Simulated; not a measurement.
{"series": "A free film of polar orthorhombic (Pca2₁) Hf0.5Zr0.5O2 with (001) faces, 6 layers of cations thick, at its crystal's own lattice, with n × (O added as a peroxide) on each face of the cell", "what_changes": "the number n", "about": "These values are gathered from the members' own records, and the series may have further members that aren't given here. A pair of members is compared in the methods that have both. The methods disagree on it if two put it in opposite orders, each by more than any stated margin, and it's otherwise too close to tell if one is within that margin. Signs are counted likewise. A percentage is null where the mean size is within the margin. Agreement between methods doesn't show that they're right.", "quantities": [{"quantity": "the film's energy over the compound's usual crystal, against free O2 at 0 K, in meV per cation", "methods_and_checks": ["Single points, in VASP unless another code is named, on r²SCAN+rVV10 structures that the learned potential PET-MAD searched, at 0 K with static nuclei. One-shot HSE06 is HSE06's energy and levels on r²SCAN+rVV10's orbitals, without self-consistency. It hasn't been checked against measurements. A search with twice the effort, from another seed, found a lower form, by over 0.02 J/m², in 3 of 34 films with an ending or moved ions that keep their phase. The largest gain was 0.09 J/m², or 8% of their mean surface energy. The records give the forms so found, but a film with no such start may have missed as much."], "members": [{"member": "n = 1", "note": "It has left its phase, as it was cut, and its middle fits the monoclinic (P2₁/c) crystal.", "r²SCAN+rVV10": 533.0, "r²SCAN": 484.1, "PBEsol": 443.9, "LDA": 469.4, "one-shot HSE06": 479.4, "HSE06": 477.6}, {"member": "n = 2", "note": "It has left its phase, as it was cut.", "r²SCAN+rVV10": 610.7, "r²SCAN": 575.5, "PBEsol": 506.6, "LDA": 486.9, "one-shot HSE06": 580.4, "HSE06": 576.5}], "agreement": {"margin": 3.0, "all methods": {"on_each_member's_sign": {"agree": 2, "disagree": 0}, "on_each_pair's_order": {"agree": 1, "disagree": 0}}, "r²SCAN against r²SCAN+rVV10": {"on_each_member's_sign": {"agree": 2, "disagree": 0}, "on_each_pair's_order": {"agree": 1, "disagree": 0}, "mean_difference": -42.1, "mean_absolute_difference_as_percent_of_the_mean_size": 7.4, "mean_absolute_difference_in_changes_between_members_as_percent_of_their_mean_size": 17.6}, "PBEsol against r²SCAN+rVV10": {"on_each_member's_sign": {"agree": 2, "disagree": 0}, "on_each_pair's_order": {"agree": 1, "disagree": 0}, "mean_difference": -96.6, "mean_absolute_difference_as_percent_of_the_mean_size": 16.9, "mean_absolute_difference_in_changes_between_members_as_percent_of_their_mean_size": 19.3}, "LDA against r²SCAN+rVV10": {"on_each_member's_sign": {"agree": 2, "disagree": 0}, "on_each_pair's_order": {"agree": 1, "disagree": 0}, "mean_difference": -93.7, "mean_absolute_difference_as_percent_of_the_mean_size": 16.4, "mean_absolute_difference_in_changes_between_members_as_percent_of_their_mean_size": 77.5}, "one-shot HSE06 against r²SCAN+rVV10": {"on_each_member's_sign": {"agree": 2, "disagree": 0}, "on_each_pair's_order": {"agree": 1, "disagree": 0}, "mean_difference": -42.0, "mean_absolute_difference_as_percent_of_the_mean_size": 7.3, "mean_absolute_difference_in_changes_between_members_as_percent_of_their_mean_size": 30.0}, "HSE06 against r²SCAN+rVV10": {"on_each_member's_sign": {"agree": 2, "disagree": 0}, "on_each_pair's_order": {"agree": 1, "disagree": 0}, "mean_difference": -44.8, "mean_absolute_difference_as_percent_of_the_mean_size": 7.8, "mean_absolute_difference_in_changes_between_members_as_percent_of_their_mean_size": 27.3}}}, {"quantity": "the film's gap, in eV", "methods_and_checks": ["Single points, in VASP unless another code is named, on r²SCAN+rVV10 structures that the learned potential PET-MAD searched, at 0 K with static nuclei. One-shot HSE06 is HSE06's energy and levels on r²SCAN+rVV10's orbitals, without self-consistency. The crystals' ionisation energies in HSE06, one-shot or self-consistent, against 9 from photoemission on oxides and GaN: 7% off on average (our mark is 10%), and 3 are too large in size; the changes between them are 71% off (mark 50%), and 24 of 27 go the right way. This missed our marks. A search with twice the effort, from another seed, found a lower form, by over 0.02 J/m², in 3 of 34 films with an ending or moved ions that keep their phase. The largest gain was 0.09 J/m², or 8% of their mean surface energy. The records give the forms so found, but a film with no such start may have missed as much. One-shot gaps are wider than self-consistent ones by 10% in TiO2, 32% in CeO2, and within 5% of them in our other compounds that had both."], "members": [{"member": "n = 1", "note": "It has left its phase, as it was cut, and its middle fits the monoclinic (P2₁/c) crystal.", "r²SCAN+rVV10": 3.88, "one-shot HSE06": 5.24, "HSE06": 5.13}, {"member": "n = 2", "note": "It has left its phase, as it was cut.", "r²SCAN+rVV10": 3.29, "one-shot HSE06": 4.71, "HSE06": 4.57}], "agreement": {"margin": 0.05, "all methods": {"on_each_member's_sign": {"agree": 2, "disagree": 0}, "on_each_pair's_order": {"agree": 1, "disagree": 0}}, "one-shot HSE06 against r²SCAN+rVV10": {"on_each_member's_sign": {"agree": 2, "disagree": 0}, "on_each_pair's_order": {"agree": 1, "disagree": 0}, "mean_difference": 1.39, "mean_absolute_difference_as_percent_of_the_mean_size": 38.8, "mean_absolute_difference_in_changes_between_members_as_percent_of_their_mean_size": 10.2}, "HSE06 against r²SCAN+rVV10": {"on_each_member's_sign": {"agree": 2, "disagree": 0}, "on_each_pair's_order": {"agree": 1, "disagree": 0}, "mean_difference": 1.27, "mean_absolute_difference_as_percent_of_the_mean_size": 35.3, "mean_absolute_difference_in_changes_between_members_as_percent_of_their_mean_size": 5.1}}}, {"quantity": "the vacuum's level beside the polarisation's negative face, over that beside its positive one, in eV", "methods_and_checks": ["Single points, in VASP unless another code is named, on r²SCAN+rVV10 structures that the learned potential PET-MAD searched, at 0 K with static nuclei. One-shot HSE06 is HSE06's energy and levels on r²SCAN+rVV10's orbitals, without self-consistency. It hasn't been checked against measurements. A search with twice the effort, from another seed, found a lower form, by over 0.02 J/m², in 3 of 34 films with an ending or moved ions that keep their phase. The largest gain was 0.09 J/m², or 8% of their mean surface energy. The records give the forms so found, but a film with no such start may have missed as much."], "members": [{"member": "n = 1", "note": "It has left its phase, as it was cut, and its middle fits the monoclinic (P2₁/c) crystal.", "r²SCAN+rVV10": 0.0, "r²SCAN": 0.0, "PBEsol": 0.0, "LDA": 0.0}, {"member": "n = 2", "note": "It has left its phase, as it was cut.", "r²SCAN+rVV10": -0.02, "r²SCAN": -0.02, "PBEsol": -0.02, "LDA": -0.02}], "agreement": {"margin": 0.05, "all methods": {"on_each_member's_sign": {"agree": 0, "disagree": 0, "too_close_to_tell": 2}, "on_each_pair's_order": {"agree": 0, "disagree": 0, "too_close_to_tell": 1}}, "r²SCAN against r²SCAN+rVV10": {"on_each_member's_sign": {"agree": 0, "disagree": 0, "too_close_to_tell": 2}, "on_each_pair's_order": {"agree": 0, "disagree": 0, "too_close_to_tell": 1}, "mean_difference": 0.0, "mean_absolute_difference_as_percent_of_the_mean_size": null, "mean_absolute_difference_in_changes_between_members_as_percent_of_their_mean_size": null}, "PBEsol against r²SCAN+rVV10": {"on_each_member's_sign": {"agree": 0, "disagree": 0, "too_close_to_tell": 2}, "on_each_pair's_order": {"agree": 0, "disagree": 0, "too_close_to_tell": 1}, "mean_difference": 0.0, "mean_absolute_difference_as_percent_of_the_mean_size": null, "mean_absolute_difference_in_changes_between_members_as_percent_of_their_mean_size": null}, "LDA against r²SCAN+rVV10": {"on_each_member's_sign": {"agree": 0, "disagree": 0, "too_close_to_tell": 2}, "on_each_pair's_order": {"agree": 0, "disagree": 0, "too_close_to_tell": 1}, "mean_difference": 0.0, "mean_absolute_difference_as_percent_of_the_mean_size": null, "mean_absolute_difference_in_changes_between_members_as_percent_of_their_mean_size": null}}}]}